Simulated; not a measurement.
{"material": "amorphous SiO₂/largely crystalline HfO₂ with an oxide layer of Hg, at 10.9×10¹⁴ cations/cm²", "family": "thinner and thicker dipole layers between amorphous silica and largely crystalline hafnia", "design": {"dopant": "Hg", "codopant": null, "share": 50, "cations": 12}, "added_cations_1e14_per_cm2": {"Hg": 10.88}, "method": "Learned potentials made this structure. NEP89 quenched the two films, and PET-MAD relaxed them, and then, with every mass set to 25 u, melted the middle of the stack at 5000 K, held it at 3200 K for 4.5 ps, cooled it to 1400 K in 9 ps and then to 100 K, and relaxed it. r²SCAN at 500 eV (PAW, Γ point, dipole correction) then relaxed it for up to 12 steps, towards 0.12 eV/Å. Atoms tagged 0 stayed where the potentials put them, and those tagged 2 moved as one body. The undoped stacks' and crystalline oxides' values were calculated beforehand in the DFT code, with the same PAW files. A threshold shift is the vacuum step of a blank, which is the same stack with a layer of HfO₂, less this stack's. The blank's layer has as many cations as this one. What HSE06 adds to the blank is taken from a blank with eight. No cell was tested for whether bonds still join the silica to the hafnia.", "check_against_measurements": "At this dose the method failed its check. With La, Al and Y, mean shifts from the blank were 0.37 V off, where predicting no shift gives 0.29, though the three came out in the measured order. From the stack with no layer, which wasn't the check's zero, they were 0.20 V off. The measured values were interpolated or scaled from other doses, and the other elements and quantities are unchecked at this one. No measured shift was compared for Hg.", "limits": "There is no silicon channel, gate metal or fixed charge, and the layer was put at the interface by hand. The potentials have no explicit long-range electrostatics. PET-MAD's energies favour large dipoles more than r²SCAN's do, so it probably exaggerates differences between layers. The slab's free faces can set its gap. The melt's height is fixed by an assumed volume for each oxide, which the added thickness mostly repeats.", "note": "This is one small glass. Its step scatters from glass to glass by 0.6 to 1.2 V, depending on the layer, so only the mean of many is a prediction. A state's shares are as the DFT code divides it among the atoms, and another division would give other shares.", "zero_of_the_shifts": "The blank only adds HfO₂ to HfO₂, which should shift nothing, yet its vacuum step lies 0.41 ± 0.05 V from that of the stack with no layer, for an unknown cause. So the zero of these shifts is unsure by about that much, and those from the blank were mostly more negative than the measured ones.", "r2SCAN": {"vacuum_step_hafnia_less_silica_eV": -0.504, "slab_gap_eV": 0.219, "highest_filled_state_shares": {"O": 0.77, "Si": 0.0, "Hf": 0.02, "Hg": 0.2}, "lowest_empty_state_shares": {"O": 0.69, "Si": 0.01, "Hf": 0.02, "Hg": 0.28}, "threshold_shift_V": -1.747, "largest_force_left_eV_per_angstrom": 0.09, "dopants": {"Hg": {"effective_coordination_number": 2.45, "oxygen_bond_angstrom": 2.157, "share_of_its_oxygens_on_Si": 0.45, "share_of_its_oxygens_on_Hf": 0.45}}, "Si_O_Si_bridges": 44, "oxygens_on_one_Si": 8, "O_O_bonds": 1}, "structure_from_the_learned_potentials": {"cell_angstrom": [10.5, 10.5, 30.0], "elements": "O O O O O Si Si Si Si O Si Si O O O O O O O O Si Si O O Si Si O O O O Si O O Si Si O O Si O O Si Si Si Si O Si O O O O O O Si Si O O O Si O O O O O Si O O O O O Si O O Hf O Hf Hf Hf Hf O O O O O O O O O O O Hf O O O O O O O O O O O O O O Hf Hf Hf O O O O O Hf Hf Hf O O O O O Hf Hf Hf Hf Hf Hf O Hf O Hf Hf O O O O O Hf Hf O O Hf O O O O O Hg O Hg Hg O Hg Hg O O Hg O O O Hg Hg Hg Hg Hg O O O Hg", "tags": "011010011110010011100101011000111100001111111011100001110000000000111001221111211121211221222121121212211212212121211212122122221122111121222112111111111111111111111111", "positions_angstrom": [[1.5, 6.109, 8.55], [7.733, 2.892, 10.092], [5.404, 2.363, 17.349], [9.453, 1.032, 5.223], [0.266, 5.871, 11.926], [4.208, 8.184, 6.228], [9.647, 2.476, 6.018], [9.472, 6.132, 11.008], [1.347, 6.71, 12.807], [3.609, 9.511, 10.472], [7.731, 4.401, 9.502], [3.072, 6.487, 8.417], [7.533, 4.379, 7.92], [10.356, 2.457, 10.938], [8.498, 3.562, 5.605], [2.8, 2.696, 7.542], [2.14, 1.62, 9.788], [2.141, 3.333, 11.861], [2.033, 7.923, 11.911], [9.347, 2.106, 7.581], [7.524, 4.675, 6.333], [1.417, 2.072, 11.172], [7.769, 8.031, 7.662], [4.066, 3.444, 13.547], [6.704, 9.218, 7.692], [0.431, 7.332, 8.817], [5.723, 7.291, 11.995], [3.265, 4.152, 5.458], [8.193, 6.123, 5.949], [9.105, 8.671, 5.422], [2.553, 4.006, 13.293], [6.599, 2.84, 14.153], [9.02, 0.634, 9.775], [7.632, 1.591, 13.854], [9.963, 10.041, 5.735], [0.976, 9.902, 5.215], [5.645, 8.907, 6.507], [2.952, 1.328, 8.407], [5.801, 0.317, 11.057], [2.558, 5.646, 13.122], [6.583, 5.974, 11.641], [2.659, 8.228, 10.434], [8.821, 1.932, 10.805], [5.558, 4.041, 13.84], [9.821, 7.347, 10.0], [2.338, 2.895, 5.986], [8.287, 1.617, 12.298], [3.477, 6.897, 9.939], [8.164, 6.31, 11.938], [3.351, 7.867, 7.581], [0.69, 3.065, 5.854], [9.98, 10.101, 7.357], [4.397, 5.188, 6.096], [4.96, 10.208, 9.854], [5.861, 9.098, 9.069], [6.117, 4.699, 12.482], [5.934, 4.643, 5.893], [2.359, 10.478, 5.83], [3.961, 5.355, 7.665], [3.424, 9.337, 5.408], [2.252, 0.192, 7.462], [2.692, 1.472, 5.236], [4.458, 0.77, 8.671], [8.807, 7.499, 6.555], [10.143, 7.243, 7.418], [4.354, 6.725, 5.481], [1.422, 8.517, 9.382], [9.197, 4.926, 9.959], [6.596, 5.408, 10.098], [9.003, 0.622, 8.138], [7.481, 0.161, 7.709], [0.699, 7.343, 14.119], [4.138, 4.932, 24.356], [5.288, 3.181, 24.781], [8.494, 8.45, 20.667], [5.696, 3.096, 19.387], [0.378, 6.636, 19.295], [0.512, 10.159, 19.184], [0.038, 3.191, 24.785], [2.011, 10.175, 21.006], [4.174, 6.54, 20.671], [1.68, 3.203, 21.116], [2.846, 3.188, 24.732], [7.008, 6.756, 21.18], [5.608, 4.932, 22.967], [9.587, 5.0, 19.012], [6.772, 4.995, 19.346], [5.607, 8.434, 22.964], [0.034, 10.19, 24.78], [6.034, 10.223, 19.132], [8.092, 10.188, 24.73], [8.134, 8.438, 22.773], [5.609, 1.435, 22.962], [8.894, 1.854, 14.859], [2.843, 10.185, 24.727], [9.644, 10.169, 20.889], [5.488, 7.019, 17.497], [2.887, 1.44, 22.772], [10.437, 3.148, 17.181], [2.885, 8.439, 22.768], [9.754, 1.319, 19.035], [5.285, 10.184, 24.777], [5.283, 6.682, 24.779], [6.351, 3.434, 17.266], [5.778, 6.847, 19.455], [1.473, 10.19, 23.254], [2.975, 1.568, 20.642], [8.136, 4.936, 22.775], [0.034, 6.687, 24.781], [7.041, 10.206, 21.078], [8.091, 6.691, 24.73], [0.679, 6.617, 17.117], [6.727, 3.184, 23.255], [8.445, 1.395, 20.651], [1.476, 3.191, 23.256], [1.738, 1.557, 19.106], [9.509, 6.663, 20.885], [8.138, 1.44, 22.774], [4.601, 1.1, 19.602], [8.095, 3.188, 24.732], [3.013, 4.866, 20.527], [4.136, 8.433, 24.353], [9.386, 8.437, 24.358], [8.314, 4.952, 20.638], [6.722, 6.684, 23.256], [9.389, 4.937, 24.359], [2.842, 6.689, 24.723], [4.141, 1.434, 24.356], [1.669, 6.639, 21.07], [0.337, 3.172, 19.235], [6.724, 10.186, 23.255], [0.357, 8.439, 22.968], [4.222, 3.254, 20.845], [6.968, 3.137, 21.132], [1.608, 4.864, 19.101], [4.246, 4.612, 18.779], [9.39, 1.44, 24.359], [2.993, 8.285, 20.634], [0.359, 1.443, 22.968], [2.887, 4.934, 22.77], [1.472, 6.688, 23.252], [9.485, 3.19, 20.78], [1.594, 3.572, 14.508], [0.357, 4.938, 22.966], [0.684, 10.03, 17.146], [9.009, 8.742, 12.62], [9.171, 7.74, 14.881], [6.876, 0.202, 14.05], [10.085, 0.667, 15.983], [2.165, 7.848, 16.3], [9.831, 8.422, 19.074], [8.402, 3.117, 17.094], [7.1, 7.858, 16.413], [6.192, 9.971, 17.182], [1.542, 0.816, 12.238], [5.056, 0.258, 15.638], [3.676, 8.644, 15.165], [5.39, 5.245, 14.904], [7.136, 1.519, 19.125], [0.019, 9.988, 12.429], [3.22, 0.714, 13.86], [1.001, 4.892, 15.998], [4.646, 7.675, 13.697], [4.531, 5.06, 16.774], [7.159, 8.388, 19.162], [4.671, 8.82, 19.748], [1.835, 8.327, 19.055], [7.232, 9.576, 11.914]]}, "structure_after_r2SCAN": {"cell_angstrom": [10.5, 10.5, 30.0], "elements": "O O O O O Si Si Si Si O Si Si O O O O O O O O Si Si O O Si Si O O O O Si O O Si Si O O Si O O Si Si Si Si O Si O O O O O O Si Si O O O Si O O O O O Si O O O O O Si O O Hf O Hf Hf Hf Hf O O O O O O O O O O O Hf O O O O O O O O O O O O O O Hf Hf Hf O O O O O Hf Hf Hf O O O O O Hf Hf Hf Hf Hf Hf O Hf O Hf Hf O O O O O Hf Hf O O Hf O O O O O Hg O Hg Hg O Hg Hg O O Hg O O O Hg Hg Hg Hg Hg O O O Hg", "tags": "011010011110010011100101011000111100001111111011100001110000000000111001221111211121211221222121121212211212212121211212122122221122111121222112111111111111111111111111", "positions_angstrom": [[1.5, 6.109, 8.55], [7.803, 2.886, 10.1], [5.736, 1.827, 17.05], [9.453, 1.032, 5.223], [0.476, 5.81, 11.817], [4.208, 8.184, 6.228], [9.647, 2.476, 6.018], [9.636, 6.063, 10.966], [1.543, 6.612, 12.746], [3.65, 9.515, 10.483], [7.839, 4.383, 9.484], [3.072, 6.487, 8.417], [7.533, 4.379, 7.92], [10.387, 2.408, 10.994], [8.498, 3.562, 5.605], [2.8, 2.696, 7.542], [2.101, 1.523, 9.767], [2.241, 3.342, 11.665], [2.175, 7.892, 11.928], [9.347, 2.106, 7.581], [7.524, 4.675, 6.333], [1.457, 2.039, 11.153], [7.769, 8.031, 7.662], [4.3, 3.276, 13.183], [6.704, 9.218, 7.692], [0.453, 7.346, 8.804], [5.924, 7.232, 11.985], [3.265, 4.152, 5.458], [8.193, 6.123, 5.949], [9.105, 8.671, 5.422], [2.793, 3.903, 13.082], [6.73, 2.673, 14.124], [9.058, 0.611, 9.766], [7.667, 1.366, 13.802], [9.963, 10.041, 5.735], [0.976, 9.902, 5.215], [5.645, 8.907, 6.507], [2.952, 1.328, 8.407], [5.894, 0.28, 11.008], [2.754, 5.539, 13.04], [6.8, 5.923, 11.666], [2.714, 8.224, 10.428], [8.861, 1.888, 10.802], [5.721, 3.874, 13.73], [9.856, 7.33, 9.994], [2.338, 2.895, 5.986], [8.301, 1.483, 12.258], [3.516, 6.889, 9.926], [8.382, 6.227, 11.963], [3.351, 7.867, 7.581], [0.69, 3.065, 5.854], [9.98, 10.101, 7.357], [4.397, 5.188, 6.096], [4.984, 10.206, 9.835], [5.85, 9.073, 9.053], [6.421, 4.633, 12.513], [5.934, 4.643, 5.893], [2.359, 10.478, 5.83], [3.961, 5.355, 7.665], [3.424, 9.337, 5.408], [2.252, 0.192, 7.462], [2.692, 1.472, 5.236], [4.458, 0.77, 8.671], [8.807, 7.499, 6.555], [10.143, 7.243, 7.418], [4.354, 6.725, 5.481], [1.454, 8.512, 9.406], [9.331, 4.878, 9.898], [6.754, 5.415, 10.119], [9.003, 0.622, 8.138], [7.481, 0.161, 7.709], [0.91, 7.181, 14.091], [4.522, 4.461, 24.123], [5.672, 2.71, 24.548], [8.869, 7.999, 20.443], [6.026, 2.609, 19.307], [0.725, 6.17, 19.089], [0.875, 9.723, 19.038], [0.422, 2.72, 24.552], [2.369, 9.708, 20.762], [4.512, 6.028, 20.295], [2.039, 2.722, 20.859], [3.23, 2.718, 24.498], [7.386, 6.291, 20.908], [5.993, 4.461, 22.734], [9.896, 4.572, 18.766], [7.04, 4.504, 19.075], [5.992, 7.963, 22.731], [0.419, 9.719, 24.546], [6.388, 9.77, 18.924], [8.477, 9.717, 24.497], [8.519, 7.967, 22.54], [5.993, 0.964, 22.729], [8.97, 1.436, 14.773], [3.227, 9.714, 24.494], [10.033, 9.73, 20.688], [5.687, 6.561, 17.313], [3.271, 0.97, 22.539], [10.731, 2.72, 16.956], [3.27, 7.968, 22.534], [10.092, 0.845, 18.796], [5.669, 9.713, 24.544], [5.667, 6.211, 24.546], [6.57, 2.883, 16.83], [6.157, 6.46, 19.224], [1.858, 9.719, 23.021], [3.323, 1.1, 20.429], [8.52, 4.465, 22.542], [0.418, 6.216, 24.548], [7.43, 9.751, 20.822], [8.476, 6.22, 24.497], [1.002, 6.24, 16.94], [7.111, 2.714, 23.022], [8.812, 0.941, 20.425], [1.861, 2.72, 23.023], [2.088, 1.083, 18.879], [9.871, 6.202, 20.662], [8.522, 0.969, 22.541], [4.95, 0.668, 19.353], [8.479, 2.717, 24.499], [3.341, 4.369, 20.319], [4.52, 7.962, 24.12], [9.77, 7.966, 24.125], [8.651, 4.506, 20.39], [7.107, 6.213, 23.022], [9.773, 4.466, 24.126], [3.226, 6.218, 24.49], [4.525, 0.963, 24.122], [2.045, 6.178, 20.823], [0.688, 2.704, 18.988], [7.108, 9.715, 23.022], [0.742, 7.968, 22.735], [4.604, 2.766, 20.745], [7.343, 2.685, 20.898], [1.933, 4.415, 18.872], [4.444, 3.811, 18.56], [9.774, 0.968, 24.126], [3.361, 7.804, 20.41], [0.743, 0.972, 22.735], [3.271, 4.463, 22.537], [1.856, 6.217, 23.019], [9.84, 2.744, 20.52], [1.952, 3.285, 14.322], [0.742, 4.467, 22.733], [0.988, 9.663, 16.92], [9.113, 8.745, 12.583], [9.358, 7.41, 14.735], [6.781, 0.042, 13.942], [10.233, 0.248, 15.84], [2.323, 7.77, 16.237], [10.221, 7.986, 18.875], [8.684, 2.743, 16.966], [7.21, 7.382, 16.124], [6.301, 9.502, 16.959], [1.635, 0.858, 12.305], [5.127, 0.065, 15.625], [3.849, 8.697, 15.059], [5.363, 4.994, 14.829], [7.466, 1.086, 18.884], [0.113, 10.001, 12.426], [3.182, 0.906, 14.033], [1.349, 4.552, 15.856], [4.893, 7.754, 13.637], [4.638, 4.556, 16.682], [7.549, 7.973, 18.882], [5.084, 8.381, 19.64], [2.237, 7.915, 18.798], [7.358, 9.507, 11.762]]}, "run_times": ["melt and quench of 2 cells with the learned potential PET-MAD, 64 runs (168 atoms): 2,185 to 7,542 s each on 4 vCPUs (AMD EPYC, Intel Xeon).", "r²SCAN relaxation, 117 runs (168 atoms): 182 to 1,627 s each on 16 vCPUs (AMD EPYC, Intel Xeon).", "HSE06 single point, 3 runs (168 atoms): 560 to 1,955 s each on 16 vCPUs (AMD EPYC, Intel Xeon)."]}